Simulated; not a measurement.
{"step": "CHC* → C2* + H*", "face": "NbSi₂(10-12)", "about": "Part of a network of reactions for the thermal atomic layer deposition of NbSi2 on itself. The slab was cut from the crystal at rev-vdW-DF2's lattice (a = 4.810, c = 6.607 Å), and is 7.6 Å thick, with its lowest 52% of atoms held and Si outermost. In rev-vdW-DF2 it had the lowest surface energy, by only 1 to 3%, of 24 endings of 6 low-index faces that aren't polar, each in its smallest cell, at chemical potentials midway between those of the film's equilibria with its two neighbouring solids. In rev-vdW-DF2's tests of this slab with Cl, CO and an adatom, a finer k-mesh than the energies' moved an energy of adsorption by up to 0.006 eV (0.5%), a wider cell (where the site was the same) by 0.01 eV (1.0%), and more held layers by 0.03 eV (2.5%), where the percentages are of those energies' mean size.", "method": "Plane-wave PAW DFT in our DFT code. rev-vdW-DF2 made the structures and vibrations, from starts that learned potentials proposed, and r²SCAN+rVV10, optB88-vdW and RPBE are single points on those structures. optB88-vdW is close kin to rev-vdW-DF2, so their agreement shows little, and RPBE has no dispersion, so it binds large fragments too weakly. A star marks what is adsorbed. Each fragment is alone in its cell on a clean face, where a film that grows is crowded and rough. Energies are electronic, with no zero-point energy unless they say so. The slab is Nb27Si60, with its lowest 45 atoms held, in a cell of 1.53 nm² by 22.5 Å, with a dipole correction. Its k-mesh is 2×2 shifted for structures and 3×3 shifted for energies, which are extrapolated from a Gaussian smearing of 0.2 eV. Each energy had a search for lower electronic states. rev-vdW-DF2's also tested for a magnet, and the other methods have spin only where it found one. Wavenumbers are with the slab held still, so by the reduced mass the stretch of a bond to one of its atoms is too low, by up to about half where that atom is much the lighter. Reactants and products are each at their lowest found, and apart, from runs that aren't among those timed here. Atoms count as bonded within 1.22 times the sum of their covalent radii plus 0.1 Å, and hollows of different stacking aren't told apart.", "search": "The learned potential PET-MAD began 18 scans and 40 guesses with the bonds half made, and refined the lowest, which it also tried at 24 other places. Another learned potential climbed from 32 copies of the lowest tops. DFT tried 4 of the lowest paths, and a lower one may exist. Moves between sites and conformers are taken to be faster than the step. One calculator jumped between all these structures, which is the likely cause of any warning on its trajectory's energy.", "known_errors": ["Against 15 barriers of small molecules on Ru, Rh, Ir and NiAl, derived from measurements (three are those of functionals that match molecular beams, one of them RPBE), the mean absolute error was 0.41 eV (46% of the mean size) in rev-vdW-DF2, 0.50 (55%) in r²SCAN+rVV10, 0.35 (39%) in optB88-vdW and 0.16 (18%) in RPBE. On average rev-vdW-DF2 put the 7 from the gas 0.56 eV (77%) too low, the 5 splittings on the surface 0.29 eV (31%) too low and the 3 recombinations 0.28 eV (22%) too high. In rev-vdW-DF2, 29 differences between them of over 0.2 eV (0.87 on average) were 58% off, and 86% had the right sign. So rev-vdW-DF2 missed our pass mark (0.2 eV and 25%, with differences under 50% off and 85% right in sign). RPBE met it. Trends between faces are barely tested. No measured case had a halogen, a precursor or a large ligand, or was on Mo or a silicide.", "A random 162 steps were searched again on PET-MAD alone, about three times as hard and from another seed. In rev-vdW-DF2 its top was over 0.1 eV lower (about 14% of a typical barrier) in 24, and that much higher in 11. Only 10 of the lower ones were converged saddles that lead to the products, and those were at most 0.5 eV lower.", "As a test of the program alone, VASP made r²SCAN+rVV10 single points on the same structures for 1099 steps of smaller fragments without spin. Its barriers differed from our DFT code's by a mean 0.004 eV (0.6% of their mean size), and by at most 0.03."], "outcome": "The top is a saddle that was converged on DFT's forces, with a negative curvature along its mode. DFT relaxations from its two sides gave the structures before and after it. Those could stop at 0.05 eV/Å, so either may be a shelf and no true minimum.", "top_above_the_reactants_eV": {"rev-vdW-DF2": 1.63, "r²SCAN+rVV10": 1.78, "optB88-vdW": 1.67, "RPBE": 1.72, "range": "0.15 eV, 9% of their mean size (0.15 eV without RPBE)"}, "reaction_energy_eV": {"rev-vdW-DF2": 0.69, "r²SCAN+rVV10": 0.72, "optB88-vdW": 0.74, "RPBE": 0.78, "range": "0.09 eV, 12% of their mean size (0.05 eV without RPBE)", "signs": "agree"}, "rates": {"about": "By transition-state theory, at kT/h over the highest in free energy of the top and the two sides, with no tunnelling, diffusion or count of equivalent paths. Where two fragments meet, a constant is per site, and is to be multiplied by both coverages. The adsorbate's atoms vibrate harmonically on a rigid slab, with imaginary modes and those under 50 cm⁻¹ raised to that, which understates the entropy of what is loosely bound.", "°C": [200, 300, 400], "forward": {"rev-vdW-DF2_zero_point_change_to_the_top_eV": -0.19, "rev-vdW-DF2_prefactor_over_the_top_at_300_°C_per_s": "1.2e+13", "log10_rate_constant_per_s": {"rev-vdW-DF2": [-2.4, 0.4, 2.3], "r²SCAN+rVV10": [-3.9, -0.9, 1.2], "optB88-vdW": [-2.8, 0.0, 2.0], "RPBE": [-3.3, -0.4, 1.7], "range": [1.5, 1.3, 1.1], "range_without_RPBE": [1.5, 1.3, 1.1]}}, "backward": {"rev-vdW-DF2_zero_point_change_to_the_top_eV": -0.05, "rev-vdW-DF2_prefactor_over_the_top_at_300_°C_per_s": "5.4e+12", "log10_rate_constant_per_s": {"rev-vdW-DF2": [3.2, 4.9, 6.1], "r²SCAN+rVV10": [2.0, 3.9, 5.2], "optB88-vdW": [3.3, 5.0, 6.2], "RPBE": [3.3, 4.9, 6.1], "range": [1.3, 1.1, 1.0], "range_without_RPBE": [1.3, 1.1, 1.0]}}}, "in_rev-vdW-DF2": {"apart": {"CHC*": "C to 1 Nb and 2 Si; C to 1 Nb and 1 Si", "C2*": "C to 2 Nb and 1 Si (×2)", "H*": "H to 1 Nb and 1 Si"}, "along_the_path": {"before": {"eV_against_the_top_on_the_structures_mesh": -1.64, "parting_C2–H3_Å": 1.1, "bonded": "C to 1 Nb and 2 Si; C to 1 Nb and 1 Si"}, "top": {"eV_against_the_top_on_the_structures_mesh": 0.0, "parting_C2–H3_Å": 1.58, "bonded": "C to 1 Nb and 2 Si; C to 1 Nb and 1 Si; H to 1 Nb"}, "after": {"eV_against_the_top_on_the_structures_mesh": -0.55, "parting_C2–H3_Å": 2.61, "bonded": "C to 1 Nb and 2 Si; C to 1 Nb and 1 Si; H to 2 Nb"}}, "at_the_top": {"bonds_to_the_slab_Å": {"C1–Si(s)": [1.9, 1.92], "C1–Nb(s)": [2.37], "C2–Si(s)": [1.84], "C2–Nb(s)": [2.22], "H3–Nb(s)": [2.0]}, "own_bonds_Å": {"C1–C2": 1.37}, "bader_charge_e": -2.48, "bader_charges_e": {"C1": -1.35, "C2": -0.93, "H3": -0.2}, "work_function_eV": {"clean": 4.98, "with_it": 4.89}, "d_band_centre_of_the_bonded_atoms_when_clean_eV": 0.59, "largest_move_of_a_slab_atom_Å": 0.51, "wavenumbers_cm-1": "1058i 343 410 483 560 582 713 1099 1319", "structure_Å": "C1 0.00 0.00 0.35; C2 1.14 -0.75 0.35; H3 2.49 0.00 0.00; Nb(s) 1.31 0.32 -1.59; Si(s) -1.45 -0.87 -0.57; Si(s) -0.23 1.88 0.13; Si(s) 2.08 -2.23 -0.21"}}, "run_times": ["a search for a fragment's poses with the learned potential PET-MAD (90 atoms): 358 s on 16 vCPUs (Intel Xeon).", "a search for a step's saddles with the learned potential PET-MAD (90 atoms): 321 s on 16 vCPUs (AMD EPYC).", "rev-vdW-DF2 search for a saddle and its ends in our DFT code, with the learned potential PET-MAD choosing the steps, 2 runs (90 atoms): 360 to 1,220 s each on 16 vCPUs (AMD EPYC, Intel Xeon).", "rev-vdW-DF2 relaxation of a slab in our DFT code (87 atoms): 33 s on 16 vCPUs (AMD EPYC).", "rev-vdW-DF2 single point on a slab in our DFT code, with a search for lower electronic states, 3 runs (87 to 90 atoms): 16 to 222 s each on 16 vCPUs (AMD EPYC).", "r²SCAN+rVV10 single point on a slab in our DFT code, with a search for lower electronic states, 2 runs (87 to 90 atoms): 126 to 292 s each on 16 vCPUs (AMD EPYC, Intel Xeon).", "optB88-vdW single point on a slab in our DFT code, with a search for lower electronic states, 2 runs (87 to 90 atoms): 36 to 68 s each on 16 vCPUs (AMD EPYC, Intel Xeon).", "RPBE single point on a slab in our DFT code, with a search for lower electronic states, 2 runs (87 to 90 atoms): 31 to 40 s each on 16 vCPUs (AMD EPYC, Intel Xeon).", "searches for saddles and their ends with a learned potential, and not DFT (90 atoms): 12 s on one shared H100.", "rev-vdW-DF2 force constants of an adsorbate by finite differences in our DFT code (90 atoms): 642 s on 16 vCPUs (Intel Xeon)."]}